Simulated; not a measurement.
{"material": "Pnma Co₂Si(001) on Fm-3m TiN(100)", "family": "joints between two conductors", "design": {"substrate": "TiN", "film": "Co2Si", "fit": 1}, "method": "One abrupt interface between two stoichiometric slabs in vacuum, at 0 K, with the film strained to the substrate. Indices are on the axes of each space group's standard setting. Each crystal was relaxed beforehand in r²SCAN+rVV10 in VASP. The learned potential PET-MAD ranked its faces and endings, and with D3 chose the arrangement, and but for magnetic metals and some other magnets set the film's thinning and inner displacements and each slab's far face, which DFT holds as they are. r²SCAN+rVV10 in our DFT code (PAW, 480 eV, dipole correction) relaxed up to 6 Å on each side of the interface, and the same atoms of each slab alone, for up to three pairs of endings. The values are those of the pair with the highest work of separation less the cost of its two cuts, which is the potential's less what the bare slabs gain in DFT.", "check_against_measurements": {"summary": "The works were compared with published values for 30 pairs. The 6 pairs of solid elements, whose values rest on estimated surface energies, were 0.27 J/m² off (root mean square), but the 24 of a metal on a carbide, nitride or boride, mostly measured as liquid drops and then raised by 28% (the median by which the solid metals' calculated surface energies exceed their liquids' measured surface tensions), were 1.3 J/m² too high on average, and their differences hardly beat predicting none (1.15 against 1.26 J/m²). The work functions of 41 faces, nearly all of elements, were 0.31 eV off, and 0.11 eV too low on average. Works between other compounds, and the distance, are unchecked. About a fifth of the library was added after this comparison: most of its magnets, ordered alloys and semimetals, every crystal of over 24 atoms, and those with Pr, Nd or a noble gas.", "properties": {"work of separation": {"bar": "missed, with an error in a change of 1.18 J/m², against a bar of 0.45 and 1.44 for predicting no change", "least_change_taken_as_resolved": "1.45 J/m²"}, "contact potential": {"bar": "missed, with an error in a change of 0.41 eV, against a bar of 0.30 and 0.82 for predicting no change", "least_change_taken_as_resolved": "0.45 eV"}}}, "warnings": ["Co₂Si is taken to have no magnetic order, and so has no spin here, whether or not r²SCAN would give it a moment.", "Nothing tests how far the two crystals would react in time, or whether this interface could be grown. Other faces, endings or oxygen contents can give very different values."], "substrate": {"formula": "TiN", "space_group": "Fm-3m", "lattice_lengths_A": [4.233, 4.233, 4.233], "face": "(100)", "cells_in_the_ending": 1, "outer_planes_before_relaxing": "TiN, TiN at 2.1 Å", "on_the_relaxed_bare_face": "each element's outermost atom lies at a depth of 0.0 Å for N and 0.2 Å for Ti", "bare_work_function_eV": 2.84}, "film": {"formula": "Co2Si", "space_group": "Pnma", "lattice_lengths_A": [4.798, 3.659, 6.982], "face": "(001)", "cells_in_the_ending": 1, "outer_planes_before_relaxing": "CoSi, Co at 1.1 Å, Co at 1.5 Å, CoSi at 2.4 Å", "on_the_relaxed_bare_face": "each element's outermost atom lies at a depth of 0.0 Å for Co and 0.2 Å for Si", "note": "The lattice lengths are the unstrained crystal's, and the bare levels the strained film's.", "bare_work_function_eV": 4.86}, "fit": "4 cells of Co₂Si(001) on 8 of TiN(100), with [1-10] along [011], in 71.7 Å² and 192 atoms; the film is strained by +3.0% and −0.9% in the plane and −0.7% along its normal", "values": {"work_of_separation_J_per_m2": 2.37, "shortest_distance_across_A": 1.89, "contact_potential_eV": 2.02}, "standard_errors": {}, "definitions": {"work_of_separation_J_per_m2": "The energy to part the interface into two relaxed slabs, with the film still strained.", "shortest_distance_across_A": "The shortest distance between an atom of the substrate and one of the film.", "contact_potential_eV": "The film's work function less the substrate's, on the bare faces that join."}, "search": ["the learned potential PET-MAD, with D3's dispersion, relaxed 32 placings, and has a work of separation of 2.44 J/m² for this one", "TiN ends, before relaxing and in one cell of its face, in TiN, TiN at 2.1 Å", "Co₂Si ends, before relaxing and in one cell of its face, in CoSi, Co at 1.1 Å, Co at 1.5 Å, CoSi at 2.4 Å"], "other_endings": [], "bonding": "shortest distance across 1.89 Å (Co–N, the film's atom first); contacts within 1.17 times their covalent radii and 0.7 Å of both atoms' shortest: Co–N 5.6 per nm² at 1.89–2.00 Å, Co–Ti 11.2 per nm² at 2.49–3.26 Å, Si–Ti 7.0 per nm² at 2.57–2.89 Å", "structure": {"cell_A": [[-5.986, 0.0, 0.0], [-2.993, -11.972, 0.0], [0.0, 0.0, 38.4]], "symbols": "Ti N Ti N Ti N Ti N Ti N Ti N Ti N Ti N Ti N Ti N Ti N Ti N Ti N Ti N Ti N Ti N Ti N Ti N Ti N Ti N Ti N Ti N Ti N Ti N Ti N Ti N Ti N Ti N Ti N Ti N Ti N Ti N Ti N Ti N Ti N Ti N Ti N Ti N Ti N Ti N Ti N Ti N Ti N Ti N Ti N Ti N Ti N Ti N Co Si Co Co Si Co Co Si Co Co Si Co Co Si Co Co Si Co Co Si Co Co Si Co Co Si Co Co Si Co Co Si Co Co Si Co Co Si Co Co Si Co Co Si Co Co Si Co Co Si Co Co Si Co Co Si Co Co Si Co Co Si Co Co Si Co Co Si Co Co Si Co Co Si Co Co Si Co Co Si Co Co Si Co Co Si Co Co Si Co Co Si Co Co Si Co", "substrate_atoms": 96, "positions_from_the_learned_potential_A": [[-4.49, -7.48, 6.72], [-5.98, -8.98, 6.54], [-5.99, -8.98, 8.73], [-4.49, -7.48, 8.71], [-4.49, -7.48, 10.81], [-5.99, -8.98, 10.84], [-5.98, -8.98, 12.94], [-4.49, -7.48, 12.91], [-4.48, -7.48, 15.03], [-5.97, -8.98, 15.04], [-5.97, -8.99, 17.08], [-4.46, -7.48, 17.05], [-4.49, -4.49, 6.72], [-5.98, -5.99, 6.54], [-5.99, -5.99, 8.73], [-4.49, -4.49, 8.71], [-4.49, -4.49, 10.81], [-5.99, -5.99, 10.84], [-5.99, -5.98, 12.94], [-4.49, -4.49, 12.93], [-4.5, -4.49, 15.05], [-5.99, -5.99, 15.08], [-5.98, -6.0, 17.25], [-4.51, -4.49, 17.12], [-4.49, -1.5, 6.72], [-5.98, -2.99, 6.54], [-5.99, -3.0, 8.73], [-4.49, -1.5, 8.71], [-4.49, -1.5, 10.81], [-5.99, -2.99, 10.84], [-5.99, -2.99, 12.94], [-4.49, -1.5, 12.92], [-4.49, -1.49, 15.04], [-6.0, -2.99, 15.05], [-6.01, -2.97, 17.14], [-4.52, -1.52, 17.08], [-7.48, -7.48, 6.72], [-2.99, -8.98, 6.54], [-3.0, -8.98, 8.73], [-7.48, -7.48, 8.71], [-7.48, -7.48, 10.81], [-2.99, -8.98, 10.84], [-2.99, -8.98, 12.94], [-7.48, -7.48, 12.93], [-7.47, -7.48, 15.04], [-2.98, -8.98, 15.08], [-2.97, -8.95, 17.25], [-7.46, -7.49, 17.12], [-1.5, -4.49, 6.72], [-2.99, -5.99, 6.54], [-3.0, -5.99, 8.73], [-1.5, -4.49, 8.71], [-1.5, -4.49, 10.81], [-2.99, -5.99, 10.84], [-2.99, -5.98, 12.94], [-1.5, -4.49, 12.91], [-1.5, -4.49, 15.03], [-2.99, -5.99, 15.04], [-2.99, -5.98, 17.11], [-1.52, -4.5, 17.06], [-1.5, -1.5, 6.72], [-2.99, -2.99, 6.54], [-3.0, -3.0, 8.73], [-1.5, -1.5, 8.71], [-1.5, -1.5, 10.81], [-2.99, -2.99, 10.84], [-3.0, -2.99, 12.94], [-1.5, -1.49, 12.94], [-1.52, -1.49, 15.07], [-3.0, -2.99, 15.08], [-3.04, -3.01, 17.25], [-1.53, -1.48, 17.13], [-4.49, -10.48, 6.72], [-2.99, -0.0, 6.54], [-3.0, -0.0, 8.73], [-4.49, -10.48, 8.71], [-4.49, -10.48, 10.81], [-2.99, -0.0, 10.84], [-5.99, -11.97, 12.94], [-4.49, -10.48, 12.94], [-4.47, -10.48, 15.06], [-5.98, -11.97, 15.09], [-6.02, -11.95, 17.26], [-4.44, -10.48, 17.2], [-7.48, -10.48, 6.72], [-5.98, -0.0, 6.54], [-0.0, -0.0, 8.73], [-7.48, -10.48, 8.71], [-7.48, -10.48, 10.81], [-0.0, -0.0, 10.84], [-8.98, -11.97, 12.95], [-7.48, -10.47, 12.91], [-7.48, -10.48, 15.03], [-0.0, -0.0, 15.06], [-5.95, -0.01, 17.16], [-7.43, -10.44, 17.05], [-6.69, -10.31, 31.86], [-2.53, -8.85, 31.73], [-3.89, -0.58, 30.98], [-2.79, -11.03, 30.62], [-6.79, -10.2, 29.69], [-2.74, -8.67, 29.45], [-4.39, -0.14, 28.62], [-3.36, -10.56, 28.36], [-7.37, -9.73, 27.53], [-3.25, -8.24, 27.1], [-4.5, -0.06, 26.33], [-3.28, -10.61, 26.06], [-6.86, -10.16, 25.15], [-2.64, -8.74, 24.89], [-3.9, -0.56, 24.12], [-2.79, -11.04, 23.67], [-6.78, -10.23, 22.88], [-2.76, -8.67, 22.61], [-4.4, -0.13, 21.77], [-3.39, -10.56, 21.45], [-7.4, -9.75, 20.61], [-3.29, -8.29, 20.26], [-7.74, -11.8, 19.58], [-3.7, -10.51, 19.09], [-5.95, -1.33, 31.86], [-4.77, -11.84, 31.73], [-6.13, -3.58, 30.98], [-2.04, -2.05, 30.62], [-6.05, -1.22, 29.69], [-4.99, -11.67, 29.45], [-6.63, -3.14, 28.62], [-2.61, -1.58, 28.36], [-0.63, -0.75, 27.53], [-5.49, -11.23, 27.1], [-6.75, -3.06, 26.33], [-2.53, -1.63, 26.06], [-6.11, -1.18, 25.15], [-4.89, -11.73, 24.89], [-6.14, -3.55, 24.12], [-2.03, -2.04, 23.66], [-6.0, -1.24, 22.89], [-5.0, -11.67, 22.59], [-6.62, -3.12, 21.79], [-2.61, -1.57, 21.35], [-0.58, -0.75, 20.66], [-5.62, -11.39, 20.16], [-6.6, -3.24, 19.63], [-1.99, -1.62, 18.96], [-2.21, -4.32, 31.86], [-4.02, -2.86, 31.73], [-2.39, -6.57, 30.98], [-4.28, -5.04, 30.62], [-2.3, -4.22, 29.69], [-4.24, -2.69, 29.45], [-2.89, -6.13, 28.62], [-4.85, -4.58, 28.36], [-2.88, -3.75, 27.53], [-4.75, -2.25, 27.1], [-3.01, -6.05, 26.33], [-4.78, -4.62, 26.06], [-2.37, -4.18, 25.15], [-4.14, -2.75, 24.89], [-2.4, -6.55, 24.14], [-4.27, -5.03, 23.66], [-2.28, -4.21, 22.87], [-4.22, -2.68, 22.57], [-2.9, -6.11, 21.82], [-4.84, -4.54, 21.37], [-2.79, -3.76, 20.57], [-4.61, -2.18, 20.14], [-3.07, -6.05, 19.67], [-4.69, -4.58, 19.0], [-4.45, -7.32, 31.86], [-6.27, -5.85, 31.73], [-4.63, -9.56, 30.98], [-6.53, -8.03, 30.62], [-4.55, -7.21, 29.69], [-6.48, -5.68, 29.45], [-5.13, -9.12, 28.62], [-7.1, -7.57, 28.36], [-5.12, -6.74, 27.53], [-6.99, -5.24, 27.1], [-5.25, -9.04, 26.33], [-7.02, -7.62, 26.06], [-4.61, -7.17, 25.15], [-6.38, -5.74, 24.89], [-4.65, -9.54, 24.13], [-6.54, -8.05, 23.67], [-4.54, -7.23, 22.88], [-6.47, -5.67, 22.62], [-5.17, -9.12, 21.78], [-7.13, -7.56, 21.41], [-5.12, -6.77, 20.62], [-6.95, -5.34, 20.27], [-5.43, -8.9, 19.64], [-7.23, -7.56, 19.01]], "relaxed_positions_A": [[-4.49, -7.48, 6.72], [-5.98, -8.98, 6.54], [-5.99, -8.98, 8.73], [-4.49, -7.48, 8.71], [-4.49, -7.48, 10.81], [-5.99, -8.98, 10.84], [-5.98, -8.98, 12.94], [-4.49, -7.49, 12.91], [-4.47, -7.49, 15.02], [-5.97, -8.99, 15.05], [-5.96, -8.99, 17.11], [-4.46, -7.49, 17.06], [-4.49, -4.49, 6.72], [-5.98, -5.99, 6.54], [-5.99, -5.99, 8.73], [-4.49, -4.49, 8.71], [-4.49, -4.49, 10.81], [-5.99, -5.99, 10.84], [-5.99, -5.99, 12.93], [-4.49, -4.49, 12.94], [-4.51, -4.5, 15.05], [-5.99, -5.99, 15.09], [-5.99, -5.99, 17.26], [-4.51, -4.5, 17.13], [-4.49, -1.5, 6.72], [-5.98, -2.99, 6.54], [-5.99, -3.0, 8.73], [-4.49, -1.5, 8.71], [-4.49, -1.5, 10.81], [-5.99, -2.99, 10.84], [-5.99, -2.99, 12.94], [-4.49, -1.5, 12.92], [-4.49, -1.5, 15.04], [-6.0, -3.0, 15.07], [-6.01, -2.99, 17.15], [-4.51, -1.53, 17.07], [-7.48, -7.48, 6.72], [-2.99, -8.98, 6.54], [-3.0, -8.98, 8.73], [-7.48, -7.48, 8.71], [-7.48, -7.48, 10.81], [-2.99, -8.98, 10.84], [-2.99, -8.99, 12.93], [-7.48, -7.49, 12.94], [-7.47, -7.49, 15.05], [-2.98, -8.98, 15.09], [-2.96, -8.95, 17.28], [-7.45, -7.5, 17.14], [-1.5, -4.49, 6.72], [-2.99, -5.99, 6.54], [-3.0, -5.99, 8.73], [-1.5, -4.49, 8.71], [-1.5, -4.49, 10.81], [-2.99, -5.99, 10.84], [-2.99, -5.99, 12.94], [-1.5, -4.49, 12.91], [-1.5, -4.5, 15.02], [-2.99, -5.99, 15.06], [-2.99, -5.99, 17.12], [-1.52, -4.51, 17.06], [-1.5, -1.5, 6.72], [-2.99, -2.99, 6.54], [-3.0, -3.0, 8.73], [-1.5, -1.5, 8.71], [-1.5, -1.5, 10.81], [-2.99, -2.99, 10.84], [-3.0, -2.99, 12.93], [-1.5, -1.5, 12.94], [-1.53, -1.5, 15.08], [-3.0, -3.0, 15.09], [-3.05, -3.02, 17.24], [-1.53, -1.49, 17.15], [-4.49, -10.48, 6.72], [-2.99, -0.0, 6.54], [-3.0, -0.0, 8.73], [-4.49, -10.48, 8.71], [-4.49, -10.48, 10.81], [-2.99, -0.0, 10.84], [-5.99, -11.97, 12.93], [-4.48, -10.48, 12.94], [-4.47, -10.48, 15.07], [-5.98, -11.97, 15.1], [-6.01, -11.96, 17.31], [-4.43, -10.5, 17.17], [-7.48, -10.48, 6.72], [-5.98, -0.0, 6.54], [-0.0, -0.0, 8.73], [-7.48, -10.48, 8.71], [-7.48, -10.48, 10.81], [-0.0, -0.0, 10.84], [-8.98, -11.98, 12.94], [-7.48, -10.48, 12.92], [-7.47, -10.49, 15.05], [0.01, -0.01, 15.07], [-5.94, -0.03, 17.16], [-7.42, -10.45, 17.05], [-6.72, -10.29, 31.91], [-2.55, -8.82, 31.78], [-3.91, -0.56, 31.03], [-2.81, -11.0, 30.67], [-6.81, -10.18, 29.74], [-2.76, -8.65, 29.5], [-4.41, -0.12, 28.67], [-3.38, -10.54, 28.41], [-7.39, -9.71, 27.58], [-3.27, -8.21, 27.15], [-4.52, -0.04, 26.38], [-3.3, -10.59, 26.11], [-6.88, -10.14, 25.2], [-2.66, -8.72, 24.94], [-3.93, -0.53, 24.15], [-2.82, -11.0, 23.7], [-6.8, -10.21, 22.91], [-2.77, -8.66, 22.64], [-4.41, -0.12, 21.79], [-3.45, -10.53, 21.41], [-7.41, -9.74, 20.63], [-3.32, -8.3, 20.27], [-7.79, -11.79, 19.58], [-3.76, -10.55, 19.06], [-5.97, -1.31, 31.91], [-4.79, -11.82, 31.78], [-6.15, -3.56, 31.03], [-2.06, -2.03, 30.67], [-6.07, -1.2, 29.74], [-5.01, -11.65, 29.5], [-6.65, -3.12, 28.67], [-2.63, -1.56, 28.41], [-0.65, -0.73, 27.58], [-5.51, -11.21, 27.15], [-6.77, -3.04, 26.38], [-2.55, -1.61, 26.11], [-6.13, -1.16, 25.2], [-4.91, -11.71, 24.94], [-6.17, -3.52, 24.16], [-2.06, -2.01, 23.69], [-6.01, -1.23, 22.93], [-5.01, -11.65, 22.63], [-6.63, -3.12, 21.83], [-2.63, -1.55, 21.37], [-0.59, -0.76, 20.7], [-5.66, -11.38, 20.2], [-6.57, -3.22, 19.67], [-1.97, -1.59, 18.98], [-2.23, -4.3, 31.91], [-4.04, -2.84, 31.78], [-2.41, -6.55, 31.03], [-4.3, -5.02, 30.67], [-2.33, -4.2, 29.74], [-4.26, -2.67, 29.5], [-2.91, -6.11, 28.67], [-4.87, -4.56, 28.41], [-2.9, -3.73, 27.58], [-4.77, -2.23, 27.15], [-3.03, -6.03, 26.38], [-4.8, -4.6, 26.11], [-2.39, -4.16, 25.2], [-4.16, -2.73, 24.94], [-2.43, -6.52, 24.17], [-4.3, -5.0, 23.7], [-2.29, -4.19, 22.91], [-4.23, -2.66, 22.62], [-2.92, -6.09, 21.85], [-4.84, -4.51, 21.37], [-2.78, -3.75, 20.57], [-4.6, -2.14, 20.16], [-3.06, -6.04, 19.69], [-4.71, -4.57, 19.02], [-4.47, -7.29, 31.91], [-6.29, -5.83, 31.78], [-4.66, -9.54, 31.03], [-6.55, -8.01, 30.67], [-4.57, -7.19, 29.74], [-6.5, -5.66, 29.5], [-5.15, -9.1, 28.67], [-7.12, -7.55, 28.41], [-5.14, -6.72, 27.58], [-7.01, -5.22, 27.15], [-5.27, -9.02, 26.38], [-7.04, -7.59, 26.11], [-4.63, -7.15, 25.2], [-6.4, -5.72, 24.94], [-4.68, -9.51, 24.16], [-6.57, -8.01, 23.71], [-4.55, -7.2, 22.92], [-6.48, -5.66, 22.65], [-5.19, -9.07, 21.83], [-7.16, -7.53, 21.41], [-5.11, -6.76, 20.63], [-6.95, -5.32, 20.3], [-5.45, -8.91, 19.67], [-7.23, -7.55, 19.04]], "largest_force_eV_per_A": 0.059}, "notes_on_the_results": {"warnings": ["Co₂Si relaxed to a volume 6% under that of the measured structure from which it started."]}, "run_times": ["structure search with the learned potential PET-MAD and D3 (192 atoms): 344 s on 16 vCPUs (AMD EPYC).", "r²SCAN+rVV10 relaxation of a slab in our DFT code, 3 runs (96 to 192 atoms): 84 to 736 s each on 16 vCPUs (AMD EPYC).", "r²SCAN+rVV10 single point of a slab in our DFT code (192 atoms): 373 s on 60 vCPUs (Intel Xeon).", "r²SCAN+rVV10 single point of a slab in our DFT code, 2 runs (96 atoms): 114 to 234 s each on 16 vCPUs (AMD EPYC)."]}